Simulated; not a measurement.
{"formula": "CoRhSi", "space_group": "P4/nmm", "property": "electric field gradients and quadrupole couplings", "method": {"name": "r²SCAN", "program": "dft", "known_error": "In our tests on 74 crystals, none a known magnet or with a U, 83 quadrupole couplings lay typically 10% from the measured ones, but small ones can be far off, and in four salts with nearly degenerate d orbitals Fe's Mössbauer splittings were mostly 1.6 to 3 times too large."}, "notes": ["The gradients are for atoms at rest. Vzz is the tensor's principal value of largest size. A coupling is the size of eQVzz/h, for the isotope's tabulated quadrupole moment Q (Stone, IAEA, INDC(NDS)-0833, 2021).", "The gradients are those of the magnetic state, whose order, uneven filling of the orbitals or slight distortion can give a site a gradient or an asymmetry that the structure's symmetry forbids. Where it makes a site's atoms differ, the largest is given. An NQR line leaves out the hyperfine field of that order, which would split it.", "The remaining notes are on the crystal's structure and ground state.", "r²SCAN puts the magnetic metals Cr, Fe and Co too low in energy beside many of their compounds, so one that has been made can seem unstable, most of all where that element is among its competing phases.", "r²SCAN can give a metal moments that are too large, or that the real one lacks, and can choose the wrong order."], "caution": "Some of these results are doubtful; see the notes after them.", "values": {"sites": {"Co": {"Vzz_1e21_V_per_m2": -3.19, "asymmetry": 0.26, "Vzz_axis": "towards a neighbouring Si", "isotope": "59Co", "quadrupole_coupling_size_MHz": 32.4, "highest_NQR_line_MHz": 6.9}, "Rh": {"Vzz_1e21_V_per_m2": -4.59, "asymmetry": 0.05}, "Si": {"Vzz_1e21_V_per_m2": -1.98, "asymmetry": 0.08}}}, "structure": {"origin_choice": 2, "cell": {"a": 3.468, "c": 6.138}, "sites": [["Co", "2a", 0.75, 0.25, 0], ["Rh", "2c", 0.25, 0.25, 0.3538], ["Si", "2c", 0.25, 0.25, 0.7372]], "relaxed_in": "r²SCAN", "starting_structure": "a calculated one from the Alexandria database"}, "ground_state": {"method": "r²SCAN", "program": "dft", "energy_above_hull_meV_per_atom": 60, "magnetic_order": "antiferromagnetic"}, "notes_on_the_results": {"notes": ["By Löwdin's projections, Co's d orbitals hold 7.81 electrons, and dxy + dx²−y² − (dxz + dyz)/2 − dz² is −0.10, with z along the axis of Vzz. These counts move charge from anions to cations, so they compare only between sites with like neighbours, and to about 0.03 electron. A positive imbalance makes Vzz more positive, but uneven p orbitals, which aren't counted, often outweigh it.", "At Rh and Si, a coarser mesh of k-points may change the gradient by up to a quarter, or by 0.04 × 10²¹ V/m² where it is small.", "The remaining notes are on the crystal's structure and ground state.", "The pattern of the opposed spins is in doubt, since the order that was lowest in rougher runs seems to lack a change of structure by which the ground state gained.", "In its magnetic order, a distortion strains the crystal by up to 1.9% and shifts atoms by up to 0.07 Å, which is averaged out in the structure that is given."]}, "run_times": {"this_property": ["r²SCAN single point with electric field gradients, 2 runs (12 atoms, spin-polarised): 23 s (576 k-points) and 72 s (1,350 k-points) on 16 vCPUs (AMD EPYC).", "r²SCAN single point (12 atoms, 576 k-points, spin-polarised): 46 s on 16 vCPUs (AMD EPYC).", "Together these used 38 vCPU-minutes."]}}